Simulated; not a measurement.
{"step": "SiH2SiH2* → 2 SiH2*", "covered_by": "F*, 24 in the cell, or 17.7 a nm²", "face": "Mo₃Si(110)", "about": "Part of a network of reactions for the thermal atomic layer deposition of Mo3Si on itself. The slab was cut from the crystal at rev-vdW-DF2's lattice (a = 4.891 Å), and is 6.7 Å thick, with its lowest 44% of atoms held and Si outermost. In rev-vdW-DF2 it had the lowest surface energy of 15 endings of 5 low-index faces that aren't polar, each in its smallest cell, at chemical potentials midway between those of the film's equilibria with its two neighbouring solids. In rev-vdW-DF2's tests of this slab with Cl, CO and an adatom, a finer k-mesh than the energies' moved an energy of adsorption by up to 0.008 eV (0.5%), a wider cell (where the site was the same) by 0.005 eV (0.3%), and more held layers by 0.05 eV (3.1%), where the percentages are of those energies' mean size.", "method": "Plane-wave PAW DFT in our DFT code. rev-vdW-DF2 made the structures and vibrations, from starts that learned potentials proposed, and r²SCAN+rVV10, optB88-vdW and RPBE are single points on those structures. optB88-vdW is close kin to rev-vdW-DF2, so their agreement shows little. RPBE has no dispersion, so it binds large fragments too weakly, to the slab and to each other. A star marks what is adsorbed. Energies are electronic, with no zero-point energy unless they say so. PET-MAD ran with D3 dispersion. The slab is Mo48Si24, with its lowest 32 atoms held, in a cell of 1.35 nm² by 25 Å, with a dipole correction. Its k-mesh is 2×2 shifted for structures and 3×3 shifted for energies, which are extrapolated from a Gaussian smearing of 0.2 eV. Each energy had a search for lower electronic states. rev-vdW-DF2's also tested for a magnet, and the other methods have spin only where it found one. In a bond or a structure the slab's atoms are marked (s) and the layer's (l), and z is from the slab's highest atom under the layer alone. Atoms count as bonded within 1.22 times the sum of their covalent radii plus 0.1 Å, and hollows of different stacking aren't told apart. Wavenumbers are with the slab held still, so by the reduced mass the stretch of a bond to one of its atoms is too low, by up to about half where that atom is much the lighter. The layer is held still too, so the stretch of a heavy atom's bond to one of its light atoms can be several times too low. The layer's copies are spectators, and whatever the equation names is added to them. Every structure has that same count, which stay whole on the slab but are arranged anew, and its energy is taken against the layer alone, as its own search arranged it, which needn't be the lowest way. What is added can squeeze the spectators into the rest of a small cell, which can cost more than on a wide face at this coverage. Only a metal atom that is added, bare or in a complex, may bond to spectators, and not if one of its ligands is their like. Any other bond to one counts as another species, and so as another step. Whether such a layer would form, or last at a process's temperature, isn't tested here. Each reactant and product is at its lowest found, in a cell of its own with the whole layer.", "the_layer_alone_in_rev-vdW-DF2": {"copies_by_their_bonds": {"F to 1 Mo and 1 Si": 16, "F to 1 Si": 8}, "it_rebuilds_the_face": "It moves atoms of the slab by up to about 0.9 Å."}, "search": "The learned potential PET-MAD began 36 scans and 80 guesses with the bonds half made, tried tops in 64 further arrangements of the spectators, and refined the lowest.", "known_errors": ["Against 15 barriers of small molecules on Ru, Rh, Ir and NiAl, derived from measurements (three are those of functionals that match molecular beams, one of them RPBE), the mean absolute error was 0.41 eV (46% of the mean size) in rev-vdW-DF2, 0.50 (55%) in r²SCAN+rVV10, 0.35 (39%) in optB88-vdW and 0.16 (18%) in RPBE. On average rev-vdW-DF2 put the 7 from the gas 0.56 eV (77%) too low, the 5 splittings on the surface 0.29 eV (31%) too low and the 3 recombinations 0.28 eV (22%) too high. In rev-vdW-DF2, 29 differences between them of over 0.2 eV (0.87 on average) were 58% off, and 86% had the right sign. So rev-vdW-DF2 missed our pass mark (0.2 eV and 25%, with differences under 50% off and 85% right in sign). RPBE met it. Trends between faces are barely tested. No measured case had a halogen, a precursor or a large ligand, or was on Mo or a silicide.", "That check is of clean faces. Among spectators only two values were checked, water's binding among O on Ru and CO's barrier to burning among O on Rh (with 0.44 of a layer, against the measured 0.5), and the mean absolute error was 0.18 eV (20% of the mean size) in rev-vdW-DF2, 0.33 (37%) in r²SCAN+rVV10, 0.18 (21%) in optB88-vdW and 0.27 (30%) in RPBE. These are too few for a pass.", "A lower arrangement may exist. A fragment that is no step's reactant has seldom had such a start.", "Of 161 random states and tops on covered faces, a search twice as long from another seed found one lower by over 0.1 eV for 29 (18%), by 1.12 eV at most, and only a higher one for 25. It found one for 1 of the 2 that had none.", "In 14 random cases with no spin in the narrower cells, VASP's r²SCAN+rVV10 gave the saddles' heights over their two ends within 0.008 eV of this program's on average (1.0% of their mean size), and 0.04 eV at worst."], "outcome": "Its barrier is unknown, which doesn't show that the step is slow. The search with the potential found no path from these reactants to these products. That may mean that the layer leaves it no room or reacts with it, or only that the search failed.", "reaction_energy_eV": {"covered": {"rev-vdW-DF2": 0.99, "r²SCAN+rVV10": 0.6, "optB88-vdW": 0.94, "RPBE": 1.7, "range": "1.10 eV, 104% of their mean size (0.39 eV without RPBE)", "signs": "agree"}, "clean": {"rev-vdW-DF2": -0.15, "r²SCAN+rVV10": -0.06, "optB88-vdW": -0.23, "RPBE": -0.12}}, "notes": ["SiH2SiH2* is bound differently on the clean face (Si to 2 Mo and 2 Si (×2); H to 1 Mo (×2)), so the two faces' values are of unlike states."], "doubts": ["Some of these results are doubtful; see the notes after them."], "notes_on_the_results": {"doubts": ["SiH2SiH2*, with the layer, moves an atom of the slab by about 0.93 Å, so it doesn't simply lie on the face as that was cut.", "SiH2*, with the layer, moves an atom of the slab by about 1.72 Å, so it doesn't simply lie on the face as that was cut.", "In rev-vdW-DF2 1 of 4 starts of SiH2* didn't stay as they were. The lowest of those moved an atom of the surface by 2.2 Å, 2.41 eV above the given state."]}, "run_times": ["a search for a fragment's layers with the learned potential PET-MAD (104 atoms): 5,550 s on 16 vCPUs (AMD EPYC).", "anneals by molecular dynamics, and relaxations with a learned potential, and not DFT (96 atoms): 98 s on one shared H100.", "relaxations with a learned potential, and not DFT (96 atoms): 2 s on one shared H100.", "rev-vdW-DF2 relaxation of a slab in our DFT code, 4 runs (96 atoms): 118 to 146 s each on 16 vCPUs (AMD EPYC).", "rev-vdW-DF2 single point on a slab in our DFT code, with a search for lower electronic states (96 atoms): 389 s on 16 vCPUs (AMD EPYC).", "a search for a fragment's poses with the learned potential PET-MAD (78 atoms): 190 s on 16 vCPUs (AMD EPYC).", "a search for a step's saddles with the learned potential PET-MAD, 2 runs (78 to 102 atoms): 833 to 1,539 s each on 16 vCPUs (AMD EPYC).", "a search for a fragment's poses among spectators with the learned potential PET-MAD (102 atoms): 1,383 s on 16 vCPUs (AMD EPYC)."]}